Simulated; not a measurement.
{"formula": "LiHgO", "space_group": "C2/m", "property": "electric field gradients and quadrupole couplings", "method": {"name": "r²SCAN+rVV10", "program": "dft", "known_error": "These runs use's own PAW data, which differ from the ground state's."}, "notes": ["The gradients are for atoms at rest. Vzz is the tensor's principal value of largest size. A coupling is the size of eQVzz/h, for the isotope's tabulated quadrupole moment Q (Stone, IAEA, INDC(NDS)-0833, 2021).", "Spin–orbit coupling is left out, which can move the gradients at and beside Hg. In our tests it moved some heavy elements' by next to nothing, and Bi's in Bi₂Se₃ by over half.", "We haven't compared a gradient at Hg with measurement, so the known error doesn't cover it.", "The remaining notes are on the crystal's structure and ground state.", "The gap in r²SCAN+rVV10 is typically 20 to 30% too narrow, by our tests."], "caution": "The crystal's structure or ground state is in some doubt; see the notes after the results.", "values": {"sites": {"Li": {"Vzz_1e21_V_per_m2": 0.28, "asymmetry": 0.77, "isotope": "7Li", "quadrupole_coupling_size_MHz": 0.27, "highest_NQR_line_MHz": 0.147}, "Hg": {"Vzz_1e21_V_per_m2": -66.4, "asymmetry": 0.14, "Vzz_axis": "towards a neighbouring O", "isotope": "201Hg", "quadrupole_coupling_size_MHz": 621, "highest_NQR_line_MHz": 311}, "O": {"Vzz_1e21_V_per_m2": 8.61, "asymmetry": 0.27, "isotope": "17O", "quadrupole_coupling_size_MHz": 5.33, "highest_NQR_line_MHz": 1.58}}}, "structure": {"cell": {"a": 11.035, "b": 3.31, "c": 5.183, "beta": 116.11}, "sites": [["Li", "4i", 0.1739, 0, 0.4981], ["Hg", "4i", 0.4076, 0, 0.0895], ["O", "4i", 0.2874, 0, 0.3061]], "relaxed_in": "r²SCAN+rVV10", "starting_structure": "a calculated one from the Open Quantum Materials Database"}, "ground_state": {"method": "r²SCAN+rVV10", "program": "dft", "energy_above_hull_meV_per_atom": 124, "magnetic_order": "none"}, "notes_on_the_results": {"notes": ["The remaining notes are on the crystal's structure and ground state.", "The crystal's relaxation moved far from the starting structure."]}, "run_times": {"this_property": ["r²SCAN+rVV10 single point with electric field gradients (6 atoms, 480 k-points): 7 s on 4 vCPUs (Intel Xeon)."]}}